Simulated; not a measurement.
{"formula": "Rb2NaYbF6", "space_group": "R-3", "property": "Bader charges", "method": {"name": "r²SCAN, with Bader's analysis of the density", "program": "our DFT code", "known_error": "In our tests on over 100 crystals, our DFT code's and VASP's mean charges of an element differed by 0.01 e in the median, and by about 0.3 e at most, in perchlorates, where our DFT code's match a calculation with all the electrons."}, "notes": ["A Bader charge is not an oxidation state: in a salt it's usually smaller, and in an alloy it also counts how the atoms share the space.", "Our own script averages the atoms' charges, and gives any maximum of the density on a bond between two like atoms of a non-metal or metalloid to those atoms.", "The values leave out spin–orbit coupling.", "The remaining notes are on the crystal's structure and ground state.", "r²SCAN binds trivalent Yb too weakly, by about 0.6 eV for each Yb atom beyond its usual error, and divalent YbCl₂ by 0.4, in our tests against measurement. It also puts Yb's filled 4f levels too high, which narrows the gap of a compound of divalent Yb or closes it.", "Beside the open 4f shell of trivalent Ce, Eu or Yb, the gap in r²SCAN usually opens at the 4f levels, and was 4 to 8 times too narrow in our tests on five oxides.", "With spin–orbit coupling a gap in r²SCAN is usually too narrow, so it needn't be nearer the real one than the gap without.", "r²SCAN can choose the wrong magnetic order, or give one to a crystal that really has none."], "caution": "The crystal's structure or ground state is in some doubt; see the notes after the results.", "structure": {"cell": {"a": 6.221, "c": 15.1}, "sites": [["Rb", "6c", 0, 0, 0.2489], ["Na", "3a", 0, 0, 0], ["Yb", "3b", 0, 0, 0.5], ["F", "18f", 0.0089, 0.4829, 0.247]], "relaxed_in": "r²SCAN", "starting_structure": "a guess, made by putting other elements into another crystal's structure, and relaxing or resizing it with learned potentials"}, "values": {"mean_charges_e": {"Rb": 0.91, "Na": 0.9, "Yb": 2.28, "F": -0.83}, "mean_basin_volumes_Å3": {"Rb": 25.3, "Na": 7.7, "Yb": 11.8, "F": 16.4}}, "ground_state": {"method": "r²SCAN", "program": "our DFT code", "energy_above_hull_meV_per_atom": 0, "magnetic_order": "antiferromagnetic"}, "notes_on_the_results": {"notes": ["The remaining notes are on the crystal's structure and ground state.", "The crystal's relaxation began in space group I4/m with 10 atoms in the primitive cell, and didn't keep that symmetry."]}, "run_times": {"this_property": ["Our DFT code, r²SCAN single point with Bader charges (20 atoms, 108 k-points, spin-polarised): 97 s on 16 vCPUs (Intel Xeon)."]}}